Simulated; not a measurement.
{"formula": "Li2Mg2NiIrSn2", "space_group": "P-4m2", "property": "relaxed structure and formation energy", "method": {"name": "r²SCAN", "program": "dft", "known_error": "On alloys and other crystals with few anions or none in our tests, it missed measured formation enthalpies by 0.05 eV per atom and volumes by 1.5% on average. Its competing phases and elements may have used any of our builds. Put on one zero, their energies agreed within 0.13 meV per atom in nine of ten, but about one magnetic run in fifty ended in another state."}, "notes": ["A learned potential took the relaxation's first steps, and DFT finished it. No distortion of lower symmetry was looked for, except any that an order of spins or orbitals brings, so the crystal may be unstable against one.", "The values with spin–orbit coupling rest on a further run, with no atom moved. All the others leave it out.", "The hull is built from a list of measured and predicted phases of these elements, in the same method. Most of those were relaxed by a learned potential and then loosely by DFT, which in a few left the potential's cell as it was.", "In our tests the cohesive energies of 22 transition metals missed by 0.4 eV per atom on average, and a compound carries its elements' errors in proportion.", "The states at the Fermi level are averaged over about 0.1 eV.", "A label such as Li1 counts that element's sites, in the structure's order.", "Our list of phases has no other structure of this formula, so none was compared.", "r²SCAN puts grey tin, the reference for Sn, about 0.1 eV per atom too far below white tin, the metal (against the real difference in Mehl et al., arXiv:2010.07168). So a metal's formation energy can be about 0.1 eV too high for each Sn atom, as our fit to measured intermetallics also finds, with a wide scatter. That changes its energy above the hull only where elemental Sn is a competing phase."], "structure": {"cell": {"a": 4.475, "c": 6.311}, "sites": [["Li", "1a", 0, 0, 0], ["Li", "1c", 0.5, 0.5, 0.5], ["Mg", "2g", 0, 0.5, 0.2495], ["Ni", "1b", 0.5, 0.5, 0], ["Ir", "1d", 0, 0, 0.5], ["Sn", "2g", 0, 0.5, 0.7571]], "relaxed_in": "r²SCAN", "before_relaxation": {"source": "a calculated one from the Open Quantum Materials Database", "space_group": "P-4m2", "cell": {"a": 4.492, "c": 6.337}, "sites": [["Li", "1a", 0, 0, 0], ["Li", "1c", 0.5, 0.5, 0.5], ["Mg", "2g", 0, 0.5, 0.2488], ["Ni", "1b", 0.5, 0.5, 0], ["Ir", "1d", 0, 0, 0.5], ["Sn", "2g", 0, 0.5, 0.7564]]}}, "values": {"formation_energy_eV_per_atom": -0.408, "energy_above_hull_meV_per_atom": 4, "cohesive_energy_eV_per_atom": 3.52, "band_gap_eV": 0.0, "states_at_fermi_level_per_eV_per_atom": 0.36, "unenhanced_sommerfeld_coefficient_mJ_per_K2_per_mol_of_atoms": 0.85, "density_g_per_cm3": 7.24, "volume_Å3_per_atom": 15.8, "magnetic_order": "none", "formation_energy_with_spin_orbit_eV_per_atom": -0.401, "band_gap_with_spin_orbit_eV": 0.0, "states_at_fermi_level_with_spin_orbit_per_eV_per_atom": 0.37, "dimensions_of_bonding": 3, "is_polar": false, "nearest_neighbours_Å": {"Li–Sn": 2.71, "Ni–Sn": 2.71, "Li–Mg": 2.74, "Mg–Ir": 2.74}, "neighbours": {"Li1": "4 Sn at 2.71 Å, 4 Mg at 2.74 Å, 2 Ir at 3.16 Å and 4 Ni at 3.16 Å", "Li2": "4 Mg at 2.74 Å, 4 Sn at 2.76 Å, 2 Ni at 3.16 Å and 4 Ir at 3.16 Å", "Mg": "4 Li at 2.74 Å, 2 Ni at 2.74 Å, 2 Ir at 2.74 Å and 6 Sn (1 at 3.11, 4 at 3.16 and 1 at 3.20 Å)", "Ni": "4 Sn at 2.71 Å, 4 Mg at 2.74 Å and 6 Li at 3.16 Å", "Ir": "4 Mg at 2.74 Å, 4 Sn at 2.76 Å and 6 Li at 3.16 Å", "Sn": "4 Li (2 at 2.71 and 2 at 2.76 Å), 2 Ni at 2.71 Å, 2 Ir at 2.76 Å and 6 Mg (1 at 3.11, 4 at 3.16 and 1 at 3.20 Å)"}, "lowest_mixture_of_other_formulas": [{"formula": "LiMgIrSn", "space_group": "F-43m", "share_of_atoms": 0.5, "formation_energy_eV_per_atom": -0.488, "structure_is_from": "OQMD"}, {"formula": "LiMgNiSn", "space_group": "F-43m", "share_of_atoms": 0.5, "formation_energy_eV_per_atom": -0.335, "structure_is_from": "OQMD"}], "energy_above_that_mixture_meV_per_atom": 4}, "notes_on_the_results": {"notes": ["The formation energy is relative to bcc Li, hcp Mg, ferromagnetic fcc Ni, fcc Ir and grey Sn.", "No lower state came from starting with parallel or opposed spins."]}, "run_times": {"relaxation_and_ground_state": ["The learned potential PET-OMat, first guess at the structure, which DFT may not use (8 atoms): 7 s on 4 vCPUs (Intel Xeon).", "r²SCAN single point, 8 runs: from 5 s (8 atoms, 256 k-points, light settings) to 16 s (16 atoms, 128 k-points, spin-polarised, light settings) on 4 vCPUs (AMD EPYC), summing to 83 s.", "r²SCAN single point (16 atoms, 128 k-points, spin-polarised, light settings): 20 s on 16 vCPUs (Intel Xeon).", "r²SCAN relaxation (8 atoms, 294 k-points, 5 steps): 10 s on 4 vCPUs (AMD EPYC).", "r²SCAN single point with band energies (8 atoms, 392 k-points, bands at 186 k-points): 11 s on 4 vCPUs (AMD EPYC).", "r²SCAN single point with density of states (8 atoms, 245 k-points, 1,960-point k-mesh for the density of states): 8 s on 4 vCPUs (AMD EPYC).", "r²SCAN+SOC single point with density of states (8 atoms, 245 k-points, 1,960-point k-mesh for the density of states): 27 s on 16 vCPUs (Intel Xeon).", "Together these used 20 vCPU-minutes."]}}